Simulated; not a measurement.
{"formula": "Ge5TeSe4", "space_group": "C2/m", "property": "surface energy and band edges", "of": {"face": "(1 0 1)", "termination": "Ge5TeSe4, with Ge5TeSe4 at 2.85 Å beneath it as cut"}, "method": {"name": "r²SCAN on a slab, with HSE06 for the band edges that are marked so", "program": "dft", "known_error": "In our tests on ten faces, ionisation energies were on average 0.4 eV off in HSE06 and 0.8 in r²SCAN, and up to 1.1 and 1.7 too low (MgO), and seven faces' affinities 0.3 and 0.4 eV off on average, and up to 0.9 and 1.2; the surface energy is untested."}, "notes": ["The cut breaks 9.9 Ge–Se (2.69 to 3.00 Å) and 2.5 Ge–Te (2.91 Å) bonds per nm², for the two new faces together.", "The slab is bare and stoichiometric. A learned potential (PET-OMat) chose its cut and starting positions, from which r²SCAN relaxed it, with its middle held. A reconstruction may have been missed.", "The values leave out spin–orbit coupling."], "caution": "Some of these results are doubtful; see the notes after them.", "structure": {"cell": {"a": 13.344, "b": 4.028, "c": 9.889, "beta": 119.41}, "sites": [["Ge", "2a", 0, 0, 0], ["Ge", "4i", 0.2057, 0, 0.8047], ["Ge", "4i", 0.4012, 0, 0.6166], ["Te", "2c", 0, 0, 0.5], ["Se", "4i", 0.2017, 0, 0.2914], ["Se", "4i", 0.406, 0, 0.1058]], "relaxed_in": "r²SCAN", "starting_structure": "a calculated one from the Alexandria database", "slab": {"atoms": 60, "thickness_A": 17.1, "surface_cell": {"a": 4.03, "b": 20.14, "gamma": 90.0}}}, "values": {"surface_energy_J_per_m2": null, "ionisation_energy_eV": 3.9, "electron_affinity_eV": 3.73, "ionisation_energy_hse06_eV": 4.02, "electron_affinity_hse06_eV": 3.68, "gap_at_face_eV": 0.18, "tensile_surface_stress_averaged_over_directions_N_per_m": -1.1, "outer_atoms_move_out_from_slab_middle_A": {"Ge": {"least": -0.18, "greatest": 0.0}, "Se": -0.01, "Te": 0.26}}, "ground_state": {"method": "r²SCAN", "program": "dft", "energy_above_hull_meV_per_atom": 104, "magnetic_order": "none"}, "notes_on_the_results": {"notes": ["Relaxed in a learned potential, the crystal would itself distort in this face's cell. That may have lowered the surface energy by up to 0.06 J/m², so it isn't given as a value. The slab's free planes may have distorted too, so its other values are less sure.", "The surface energy isn't converged with thickness: a thinner slab gives 0.17 J/m².", "The face is weakly bound and r²SCAN lacks long-range dispersion forces, so its surface energy may be too low.", "The surface stress isn't converged with thickness: a thinner slab gives -0.7 N/m.", "The remaining notes are on the crystal's structure and ground state.", "In r²SCAN, a gap as narrow as this crystal's is often half the real one, or less."]}, "run_times": {"this_property": ["The learned potential PET-OMat, first guess at the structure, which DFT may not use (10 atoms): 9 s on 4 vCPUs (Intel Xeon).", "The learned potential PET-OMat, screening and relaxations of candidate slabs, 3 runs (at most 128 atoms): from 35 s (1 face) to 4.3 min (18 faces) on 16 vCPUs, summing to 5.5 min.", "r²SCAN relaxation in a fixed cell, 6 runs (cell with vacuum): from 41 s (40 atoms, 9 k-points, 5 steps) to 1.9 min (90 atoms, 6 k-points, 7 steps) on 16 vCPUs (AMD EPYC), summing to 7.6 min.", "r²SCAN single point, 8 runs (cell with vacuum): from 12 s (40 atoms, 4 k-points) to 80 s (90 atoms, 9 k-points) on 16 vCPUs (AMD EPYC), summing to 5.6 min.", "r²SCAN single point, 4 runs: from 22 s (10 atoms, 153 k-points) to 38 s (40 atoms, 4 k-points, cell with vacuum) on 4 vCPUs (AMD EPYC), summing to 1.9 min.", "r²SCAN single point with band energies, 3 runs (cell with vacuum): from 90 s (60 atoms, 14 k-points, bands at 15 k-points) to 2.6 min (90 atoms, 9 k-points, bands at 14 k-points) on 16 vCPUs (AMD EPYC), summing to 6.1 min.", "r²SCAN single point with band energies, 2 runs (10 atoms, bands at 1 k-point): 9 s (81 k-points) and 12 s (108 k-points) on 4 vCPUs (AMD EPYC).", "HSE06 single point with band energies, 3 runs (10 atoms, 81 k-points, bands at 5 k-points): 41 to 47 s each on 16 vCPUs (AMD EPYC), summing to 2.2 min.", "HSE06 single point, 3 runs (4 k-points, cell with vacuum): from 89 s (40 atoms) to 3.2 min (60 atoms) on 16 vCPUs (AMD EPYC), summing to 6.2 min.", "Together these used 9.0 vCPU-hours.", "These runs were for 3 cuts of its faces together."]}}